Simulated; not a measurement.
{"formula": "BaCoNb2O8", "space_group": "P-1", "property": "orbital make-up of the electronic states", "method": {"name": "r²SCAN+U (U = 2.3 eV on Co), with Löwdin's projections of the states", "program": "our DFT code", "known_error": "In our tests on eleven compounds of Cr to Ni, VASP's U, which acts on other orbitals than our DFT code's, gave the d states 1 to 9 points more of the valence edge, in one made the lowest empty state another band's, and moved the d states' centre up by up to 0.4 eV and the anion's p down by up to 0.6 in the five where those were compared, while another choice of orbitals often changes a share by 10 to 60% of itself."}, "notes": ["Our DFT code projects the states on free atoms' orbitals, made orthogonal by Löwdin's method, and our own script averages over energy, so counts and shares are approximate.", "A shell's centre is the mean energy of the middle 80% of its filled states, over all its element's atoms, and its marks are the means around their 10% and 90% points. Its count includes its share of the bonds, so a formally empty shell has one too.", "What a shell has below the lowest energy that is counted, as in the 2s bands of N, O and F, is left out, so its count can be short.", "Energies are from the valence-band top, and states are counted down to −12 eV, or −17 for Ba 5p. A shell may have gaps between its marks, so its centre is a mean and needn't be a level. Weight in a distant band can pull a mark far out, and the centre too.", "The U lowers the filled states of the shell that it acts on and raises the empty ones, so these figures depend on its size.", "The shares of the highest filled and the lowest empty state are means over any states that are degenerate with them. Those within 0.3 eV can differ, since a flatter band nearby can outweigh that state.", "The rest of the states lies in shells that aren't named, such as most elements' outer s, or in no orbital, as between the atoms. Most metals' empty p shells aren't projected on, so their neighbours' counts and shares take in part of that weight.", "The empty d shell of Ba is projected on for the shares, and not for the counts.", "The d shell of Ba is wide enough to take in part of the neighbours' states, so its weight in the filled states can be too high.", "These states are calculated without spin–orbit coupling, which would split Ba 5p.", "The remaining notes are on the crystal's structure and ground state.", "In our tests on oxides, the gap in r²SCAN with a U missed measured ones by 0.5 eV on average, and was about as often too wide as too narrow.", "r²SCAN+U can choose the wrong magnetic order, or give one to a crystal that really has none."], "caution": "The crystal's structure or ground state is in some doubt; see the notes after the results.", "structure": {"cell": {"a": 4.931, "b": 5.415, "c": 7.437, "alpha": 81.2, "beta": 84.14, "gamma": 63.69}, "sites": [["Ba", "1a", 0, 0, 0], ["Co", "1b", 0, 0, 0.5], ["Nb", "2i", 0.2728, 0.4334, 0.6568], ["O", "2i", 0.0208, 0.2562, 0.6357], ["O", "2i", 0.0503, 0.208, 0.2929], ["O", "2i", 0.4089, 0.7445, 0.5296], ["O", "2i", 0.4096, 0.2982, 0.8791]], "relaxed_in": "r²SCAN+U (U = 2.3 eV on Co)", "starting_structure": "a calculated one from the Alexandria database"}, "values": {"filled_shells": {"Ba 5p": {"electrons_per_atom": 5.9, "centre_eV": -10.14, "lower_mark_eV": -10.3, "upper_mark_eV": -9.4}, "Co 3d": {"electrons_per_atom": 6.9, "centre_eV": -3.26, "lower_mark_eV": -5.2, "upper_mark_eV": -0.5}, "Nb 4d": {"electrons_per_atom": 2.6, "centre_eV": -3.07, "lower_mark_eV": -4.9, "upper_mark_eV": -1.4}, "O 2p": {"electrons_per_atom": 4.9, "centre_eV": -2.01, "lower_mark_eV": -4.5, "upper_mark_eV": -0.3}}, "shares_within_0.3_eV_of_the_valence_band_top_percent": {"O 2p": 84, "Co 3d": 12, "Nb 4d": 1, "Ba 5d": 1, "the rest": 2}, "shares_within_0.3_eV_of_the_conduction_band_bottom_percent": {"Co 3d": 65, "O 2p": 25, "Nb 4d": 6, "Ba 5d": 1, "the rest": 3}, "shares_of_the_highest_filled_state_percent": {"O 2p": 90, "Co 3d": 7, "Nb 4d": 1, "the rest": 2}, "shares_of_the_lowest_empty_state_percent": {"Co 3d": 72, "O 2p": 20, "Nb 4d": 6, "Ba 5d": 1, "the rest": 2}}, "ground_state": {"method": "r²SCAN+U", "program": "our DFT code", "energy_above_hull_meV_per_atom": 147, "magnetic_order": "antiferromagnetic", "kind_of_order_is_decided_in_this_method": false}, "notes_on_the_results": {"notes": ["The highest energy at which Ba 5p holds most of the states is −9.91 eV, and the next band begins 4.40 eV above that.", "The remaining notes are on the crystal's structure and ground state.", "The magnetic order is undecided, since the lowest states are too close to rank with confidence.", "The gap depends on the order: in r²SCAN+U and on the same k-points, another state, with a net moment of 1.0 μB per formula unit, has a gap that is 0.12 eV narrower.", "The electrons with a U may settle in several states, and this is the lowest that a search found in this cell."]}, "run_times": {"this_property": ["Our DFT code, r²SCAN+U single point with density of states, 2 runs (24 atoms, 80 k-points, 704-point k-mesh for the density of states, spin-polarised): 2.3 to 2.5 min each on 16 vCPUs (AMD EPYC).", "Of these, the runs added for the analysis of the shells (methods run: r²SCAN+U) used 40 vCPU-minutes.", "Of these, the runs added for the analysis of the band edges (methods run: r²SCAN+U) used 37 vCPU-minutes.", "A calculation may also rest on runs that weren't added for it."]}}